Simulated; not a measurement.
{"formula": "Ni3Al", "space_group": "P6_3/mmc", "property": "orbital make-up of the electronic states", "method": {"name": "r²SCAN, with Löwdin's projections of the states", "program": "our DFT code", "known_error": "In our tests on 61 crystals, our DFT code and VASP agreed within 0.05 eV on a centre and 1 point on a share nine times in ten, but another choice of orbitals often changes a share by 10 to 60% of itself, and typically moves a centre by 0.1 eV, or by 0.3 for an early metal's d and 0.7 for a metal's p."}, "notes": ["Our DFT code projects the states on free atoms' orbitals, made orthogonal by Löwdin's method, and our own script averages over energy, so counts and shares are approximate.", "A shell's centre is the mean energy of the middle 80% of its filled states, over all its element's atoms, and its marks are the means around their 10% and 90% points. Its count includes its share of the bonds, so a formally empty shell has one too.", "Energies are from the Fermi level, and states are counted down to −12 eV, or −17 for Al 3p. A shell may have gaps between its marks, so its centre is a mean and needn't be a level. Weight in a distant band can pull a mark far out, and the centre too.", "Densities of states are of both spins, and are converged to about 5%, except beside narrow peaks and in dips. Those at the Fermi level are averaged over about 0.1 eV, so beside a steep edge they take in its tail.", "The rest of the states lies in shells that aren't named, such as most elements' outer s, or in no orbital, as between the atoms. Most metals' empty p shells aren't projected on, so their neighbours' counts and shares take in part of that weight."], "caution": "The crystal's structure or ground state is in some doubt; see the notes after the results.", "structure": {"cell": {"a": 5.023, "c": 4.026}, "sites": [["Ni", "6h", 0.8356, 0.6712, 0.25], ["Al", "2c", "1/3", "2/3", 0.25]], "relaxed_in": "r²SCAN", "starting_structure": "a calculated one from the Alexandria database"}, "values": {"filled_shells": {"Ni 3d": {"electrons_per_atom": 8.9, "centre_eV": -1.99, "lower_mark_eV": -3.8, "upper_mark_eV": -0.6}, "Al 3p": {"electrons_per_atom": 2.5, "centre_eV": -4.12, "lower_mark_eV": -7.4, "upper_mark_eV": -1.4}}, "states_at_the_fermi_level_per_eV_per_atom": 0.69, "mean_states_per_eV_per_atom_in_ranges_from_the_fermi_level": {"−1.5 to 0 eV": 1.88, "−0.3 to 0 eV": 0.93, "0 to 0.3 eV": 0.51, "0 to 1.5 eV": 0.42}, "shares_at_the_fermi_level_percent": {"Ni 3d": 87, "Al 3p": 6, "the rest": 8}, "states_at_the_fermi_level_per_eV_per_atom_of_its_element": {"Ni 3d": 0.8, "Al 3p": 0.15}}, "ground_state": {"method": "r²SCAN", "program": "our DFT code", "energy_above_hull_meV_per_atom": 19, "magnetic_order": "antiferromagnetic", "kind_of_order_is_decided_in_this_method": false}, "notes_on_the_results": {"notes": ["Within 1.5 eV of the Fermi level the density of states, per eV and atom and averaged over about 0.1 eV, is highest (2.81) at −0.90 eV. It stays above half of that from −2.38 to −0.53 eV, which reaches beyond those 1.5 eV. Within 1.5 eV of the Fermi level it is lowest (0.33) at the upper end of that range.", "The remaining notes are on the crystal's structure and ground state.", "The crystal lies 19 meV per atom above another structure of this formula, one from the Materials Project in space group Pm-3m.", "The magnetic order is undecided, since the lowest states are too close to rank with confidence. DFT often gives a metal weak moments that the real one lacks, so this one's may not be real.", "In its magnetic order, a distortion strains the crystal by up to 0.3%, which is averaged out in the structure that is given."]}, "run_times": {"this_property": ["Our DFT code, r²SCAN single point with density of states (16 atoms, 252 k-points, 1,664-point k-mesh for the density of states, spin-polarised): 64 s on 16 vCPUs (AMD EPYC)."]}}